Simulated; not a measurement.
{"material": "amorphous SiO₂/largely crystalline HfO₂ with an oxide layer of 50% Cs and 50% Tl", "family": "dipole layers between amorphous silica and largely crystalline hafnia", "design": {"dopant": "Tl", "codopant": "Cs", "share": 50}, "added_cations_1e14_per_cm2": {"Cs": 3.63, "Tl": 3.63}, "method": "Learned potentials made this structure. NEP89 quenched the two films, and PET-MAD relaxed them, and then, with every mass set to 25 u, melted the middle of the stack at 5000 K, held it at 3200 K for 4.5 ps, cooled it to 1400 K in 9 ps and then to 100 K, and relaxed it. r²SCAN at 500 eV (PAW, Γ point, dipole correction) then relaxed it for up to 12 steps, towards 0.12 eV/Å. Atoms tagged 0 stayed where the potentials put them, and those tagged 2 moved as one body. The undoped stacks' and crystalline oxides' values were calculated beforehand in the DFT code, with the same PAW files. A threshold shift is the vacuum step of a blank, which is the same stack with a layer of HfO₂, less this stack's.", "check_against_measurements": "This method missed its check: for six elements, differences between mean shifts were 0.32 V off, where 0.25 was allowed and predicting no change gives 0.44. That supports a large change's direction, and not its size. The other quantities are unchecked. No measured shift was compared for Cs. No measured shift was compared for Tl.", "limits": "There is no silicon channel, gate metal or fixed charge, and the layer was put at the interface by hand. The potentials have no explicit long-range electrostatics. PET-MAD's energies favour large dipoles more than r²SCAN's do, so it probably exaggerates differences between layers. The slab's free faces can set its gap. The melt's height is fixed by an assumed volume for each oxide, which the added thickness mostly repeats.", "note": "This is one small glass. Its step scatters from glass to glass by 0.6 to 1.2 V, depending on the layer, so only the mean of many is a prediction. A state's shares are as the DFT code divides it among the atoms, and another division would give other shares.", "zero_of_the_shifts": "The blank only adds HfO₂ to HfO₂, which should shift nothing, yet its vacuum step lies 0.26 ± 0.05 V from that of the stack with no layer, for an unknown cause. So the zero of these shifts is unsure by about that much, and those from the blank were mostly more negative than the measured ones.", "threshold_shift_of_all_cells_V": {"mean": -1.722, "standard_error": 0.103, "cells": 122, "mean_from_the_stack_with_no_layer": -1.457}, "r2SCAN": {"vacuum_step_hafnia_less_silica_eV": -1.018, "slab_gap_eV": 3.696, "highest_filled_state_shares": {"O": 0.6, "Si": 0.01, "Hf": 0.04, "Cs": 0.01, "Tl": 0.33}, "lowest_empty_state_shares": {"O": 0.3, "Si": 0.01, "Hf": 0.09, "Cs": 0.13, "Tl": 0.48}, "threshold_shift_V": -0.609, "largest_force_left_eV_per_angstrom": 0.181, "dopants": {"Cs": {"effective_coordination_number": 5.38, "oxygen_bond_angstrom": 3.091, "share_of_its_oxygens_on_Si": 0.52, "share_of_its_oxygens_on_Hf": 0.48}, "Tl": {"effective_coordination_number": 2.61, "oxygen_bond_angstrom": 2.486, "share_of_its_oxygens_on_Si": 0.6, "share_of_its_oxygens_on_Hf": 0.4}}, "Si_O_Si_bridges": 47, "oxygens_on_one_Si": 3, "O_O_bonds": 0}, "structure_from_the_learned_potentials": {"cell_angstrom": [10.5, 10.5, 30.0], "elements": "O O O Si O Si Si Si O O O O O O Si O Si Si O O O O O O Si O Si O O Si Si Si O Si O O O Si Si O O O O O O O O Si O O O Si O Si O O O O O O Si O Si O Si O Si O Si O Si O O O O O O O Hf O O O O O O Hf Hf Hf O Hf O Hf O O Hf O O O O O O O O O O Hf O O Hf O O O O Hf O Hf Hf O O O O Hf O Hf O O Hf O O O Hf Hf O O Hf Hf Hf Hf O Hf Hf O O Hf Cs O O Cs O Tl Tl Tl Tl Cs Cs O", "tags": "101000111111111001111000110001010101111100111011101011100000001001110000112112112122122211111222121211211222112211112222212112211111212222212221111111111111", "positions_angstrom": [[6.021, 7.673, 11.685], [4.009, 0.845, 5.877], [1.161, 4.683, 13.227], [4.506, 9.771, 5.992], [3.148, 3.468, 6.344], [2.521, 4.906, 6.941], [3.483, 4.98, 9.895], [8.273, 3.064, 9.08], [5.372, 0.014, 12.527], [10.002, 5.036, 11.149], [1.196, 2.763, 11.43], [9.949, 9.442, 12.89], [2.097, 5.08, 10.701], [8.794, 7.098, 12.38], [5.152, 1.552, 12.037], [4.399, 2.02, 8.237], [7.486, 9.611, 6.184], [5.292, 2.654, 9.363], [3.612, 1.981, 12.423], [2.19, 0.32, 10.872], [7.542, 9.517, 12.027], [7.993, 0.663, 6.042], [10.472, 0.589, 6.427], [8.596, 8.468, 5.769], [5.8, 9.301, 11.436], [7.389, 5.894, 10.429], [9.773, 7.464, 6.325], [3.448, 8.718, 5.281], [9.188, 4.302, 8.454], [2.06, 1.503, 11.977], [3.411, 1.947, 6.94], [8.565, 5.698, 11.591], [0.634, 7.739, 5.436], [0.952, 4.397, 11.677], [2.069, 1.305, 7.598], [1.377, 0.804, 13.3], [4.07, 8.964, 11.01], [8.906, 8.666, 11.89], [2.5, 9.199, 11.063], [6.669, 3.262, 8.746], [2.666, 6.396, 6.233], [0.243, 10.16, 8.822], [9.449, 8.51, 10.362], [4.262, 3.602, 10.169], [1.989, 8.837, 12.587], [9.349, 5.873, 6.252], [6.151, 9.744, 9.915], [0.954, 9.683, 13.547], [1.57, 8.322, 9.996], [8.902, 1.745, 8.32], [5.568, 1.56, 10.493], [9.834, 4.478, 6.966], [4.556, 5.948, 10.616], [7.831, 3.007, 12.288], [8.247, 2.878, 10.7], [1.863, 9.152, 7.121], [10.144, 7.732, 7.902], [6.03, 9.548, 5.411], [9.42, 3.087, 6.161], [0.948, 4.583, 7.115], [9.185, 1.55, 6.72], [3.348, 5.159, 8.298], [5.956, 6.72, 10.371], [7.209, 9.273, 7.746], [2.166, 7.961, 6.007], [6.264, 2.57, 12.684], [0.114, 8.606, 9.247], [7.893, 4.626, 12.643], [1.078, 0.036, 7.482], [4.611, 9.432, 7.59], [5.838, 8.989, 8.544], [5.655, 7.423, 8.933], [7.036, 3.156, 16.152], [3.334, 2.672, 19.021], [1.588, 4.34, 24.667], [5.91, 9.535, 19.038], [0.938, 7.85, 20.964], [4.027, 0.83, 24.717], [4.479, 0.754, 19.328], [0.447, 2.618, 18.988], [1.623, 2.593, 22.71], [4.371, 7.577, 17.068], [1.587, 0.839, 24.663], [6.839, 7.834, 24.668], [5.674, 0.885, 21.008], [5.464, 4.334, 23.194], [0.216, 4.336, 23.191], [8.132, 6.083, 24.291], [0.645, 5.65, 18.863], [7.144, 2.621, 20.65], [8.378, 2.752, 18.911], [1.652, 5.989, 20.533], [3.302, 6.284, 19.41], [4.029, 4.332, 24.718], [5.464, 0.832, 23.194], [9.277, 0.835, 24.719], [3.313, 9.349, 19.328], [1.625, 9.584, 22.709], [8.226, 7.911, 20.391], [9.28, 4.334, 24.717], [0.39, 0.905, 21.051], [2.903, 0.867, 20.713], [9.596, 2.587, 22.901], [2.933, 4.307, 20.931], [5.766, 5.934, 19.02], [8.131, 9.582, 24.293], [9.601, 9.588, 22.904], [4.348, 2.582, 22.904], [7.059, 9.449, 20.654], [8.181, 0.716, 20.506], [6.874, 6.085, 22.708], [9.599, 6.085, 22.898], [0.503, 10.028, 18.853], [4.411, 4.377, 19.592], [5.69, 7.782, 21.023], [9.657, 4.36, 19.383], [8.13, 2.584, 24.294], [4.349, 9.581, 22.901], [6.875, 9.579, 22.71], [6.839, 4.336, 24.664], [1.589, 7.833, 24.661], [6.926, 1.841, 17.476], [1.625, 6.081, 22.705], [9.678, 0.998, 19.158], [5.107, 0.933, 17.389], [4.349, 6.082, 22.901], [0.213, 0.838, 23.194], [5.703, 4.272, 21.092], [5.854, 2.719, 19.089], [8.255, 4.359, 20.921], [1.62, 9.729, 20.477], [1.841, 2.582, 20.546], [9.281, 7.832, 24.714], [8.368, 5.719, 18.754], [0.216, 7.834, 23.189], [5.467, 7.832, 23.194], [2.88, 6.082, 24.29], [2.879, 2.584, 24.292], [4.029, 7.832, 24.718], [7.223, 6.148, 20.457], [2.88, 9.581, 24.292], [6.873, 2.583, 22.711], [6.836, 0.833, 24.664], [4.663, 7.813, 18.941], [4.139, 5.199, 13.476], [8.857, 2.258, 13.244], [1.069, 9.36, 15.084], [9.386, 8.197, 17.22], [8.521, 0.56, 17.561], [9.884, 4.022, 14.706], [2.195, 6.724, 16.687], [7.973, 0.363, 14.297], [6.986, 5.474, 16.568], [1.758, 1.482, 16.416], [4.323, 9.595, 15.12], [0.407, 4.317, 21.064]]}, "structure_after_r2SCAN": {"cell_angstrom": [10.5, 10.5, 30.0], "elements": "O O O Si O Si Si Si O O O O O O Si O Si Si O O O O O O Si O Si O O Si Si Si O Si O O O Si Si O O O O O O O O Si O O O Si O Si O O O O O O Si O Si O Si O Si O Si O Si O O O O O O O Hf O O O O O O Hf Hf Hf O Hf O Hf O O Hf O O O O O O O O O O Hf O O Hf O O O O Hf O Hf Hf O O O O Hf O Hf O O Hf O O O Hf Hf O O Hf Hf Hf Hf O Hf Hf O O Hf Cs O O Cs O Tl Tl Tl Tl Cs Cs O", "tags": "101000111111111001111000110001010101111100111011101011100000001001110000112112112122122211111222121211211222112211112222212112211111212222212221111111111111", "positions_angstrom": [[6.007, 7.664, 11.676], [4.009, 0.845, 5.877], [1.072, 4.71, 13.199], [4.506, 9.771, 5.992], [3.148, 3.468, 6.344], [2.521, 4.906, 6.941], [3.469, 4.98, 9.898], [8.278, 3.06, 9.087], [5.352, 0.007, 12.517], [9.971, 5.042, 11.106], [1.198, 2.784, 11.389], [9.914, 9.489, 12.762], [2.071, 5.088, 10.679], [8.778, 7.1, 12.342], [5.148, 1.54, 12.017], [4.399, 2.02, 8.237], [7.486, 9.611, 6.184], [5.288, 2.661, 9.36], [3.604, 1.968, 12.391], [2.183, 0.318, 10.841], [7.5, 9.508, 11.993], [7.993, 0.663, 6.042], [10.472, 0.589, 6.427], [8.596, 8.468, 5.769], [5.773, 9.287, 11.434], [7.368, 5.898, 10.383], [9.773, 7.464, 6.325], [3.448, 8.718, 5.281], [9.188, 4.302, 8.454], [2.054, 1.519, 11.924], [3.411, 1.947, 6.94], [8.536, 5.708, 11.536], [0.634, 7.739, 5.436], [0.92, 4.412, 11.645], [2.069, 1.305, 7.598], [1.332, 0.838, 13.237], [4.048, 8.951, 11.01], [8.859, 8.666, 11.826], [2.484, 9.198, 11.05], [6.674, 3.266, 8.759], [2.666, 6.396, 6.233], [0.243, 10.16, 8.822], [9.393, 8.492, 10.304], [4.256, 3.603, 10.169], [1.956, 8.862, 12.58], [9.349, 5.873, 6.252], [6.114, 9.749, 9.914], [0.88, 9.743, 13.442], [1.542, 8.318, 10.003], [8.902, 1.745, 8.32], [5.565, 1.557, 10.478], [9.834, 4.478, 6.966], [4.534, 5.951, 10.613], [7.83, 3.007, 12.294], [8.266, 2.854, 10.709], [1.863, 9.152, 7.121], [10.144, 7.732, 7.902], [6.03, 9.548, 5.411], [9.42, 3.087, 6.161], [0.948, 4.583, 7.115], [9.185, 1.55, 6.72], [3.348, 5.159, 8.298], [5.929, 6.715, 10.368], [7.209, 9.273, 7.746], [2.166, 7.961, 6.007], [6.261, 2.548, 12.675], [0.099, 8.606, 9.24], [7.851, 4.642, 12.586], [1.078, 0.036, 7.482], [4.611, 9.432, 7.59], [5.838, 8.989, 8.544], [5.655, 7.423, 8.933], [5.462, 4.017, 16.087], [1.966, 3.344, 18.91], [0.227, 5.014, 24.549], [4.534, 10.228, 18.944], [-0.424, 8.538, 20.822], [2.666, 1.505, 24.599], [3.141, 1.436, 19.241], [-0.926, 3.29, 18.855], [0.262, 3.267, 22.592], [3.199, 8.252, 16.989], [0.226, 1.514, 24.546], [5.479, 8.508, 24.55], [4.334, 1.554, 20.912], [4.104, 5.008, 23.076], [-1.144, 5.01, 23.074], [6.772, 6.757, 24.174], [-0.722, 6.305, 18.774], [5.791, 3.298, 20.546], [6.996, 3.452, 18.79], [0.295, 6.667, 20.417], [1.961, 6.982, 19.359], [2.669, 5.007, 24.6], [4.104, 1.506, 23.077], [7.917, 1.51, 24.602], [1.937, 10.037, 19.206], [0.264, 10.258, 22.592], [6.861, 8.583, 20.285], [7.92, 5.009, 24.599], [-0.969, 1.583, 20.918], [1.557, 1.546, 20.604], [8.235, 3.261, 22.784], [1.568, 4.973, 20.819], [4.418, 6.596, 18.909], [6.77, 10.256, 24.175], [8.24, 10.262, 22.786], [2.987, 3.256, 22.786], [5.707, 10.129, 20.539], [6.828, 1.372, 20.312], [5.514, 6.759, 22.59], [8.238, 6.759, 22.78], [-0.83, 10.742, 18.698], [3.03, 5.058, 19.484], [4.33, 8.453, 20.901], [8.313, 5.016, 19.29], [6.769, 3.258, 24.176], [2.989, 10.256, 22.784], [5.515, 10.253, 22.593], [5.478, 5.011, 24.546], [0.228, 8.507, 24.543], [5.545, 2.643, 17.358], [0.265, 6.755, 22.587], [8.299, 1.681, 18.935], [3.777, 1.653, 17.285], [2.989, 6.756, 22.783], [-1.147, 1.512, 23.076], [4.345, 4.961, 20.976], [4.476, 3.383, 19.02], [6.903, 5.024, 20.83], [0.255, 10.425, 20.357], [0.471, 3.249, 20.419], [7.92, 8.507, 24.596], [7.012, 6.392, 18.676], [-1.144, 8.508, 23.071], [4.107, 8.506, 23.076], [1.52, 6.756, 24.172], [1.519, 3.258, 24.175], [2.669, 8.506, 24.6], [5.855, 6.807, 20.367], [1.52, 10.255, 24.174], [5.512, 3.257, 22.594], [5.476, 1.507, 24.546], [3.288, 8.493, 18.877], [4.162, 4.943, 13.525], [8.828, 2.327, 13.321], [0.883, 9.441, 14.998], [8.517, 8.519, 17.41], [7.157, 1.345, 17.312], [9.69, 4.53, 14.622], [1.371, 7.295, 15.925], [7.975, 0.348, 14.277], [5.676, 6.391, 16.633], [0.818, 1.666, 16.327], [4.123, 10.135, 15.198], [-0.949, 4.977, 20.957]]}, "run_times": ["melt and quench of 2 cells with the learned potential PET-MAD, 64 runs (156 atoms): 1,880 to 4,487 s each on 4 vCPUs (AMD EPYC, Intel Xeon).", "r²SCAN relaxation, 124 runs (156 atoms): 123 to 1,184 s each on 16 vCPUs (AMD EPYC, Intel Xeon).", "HSE06 single point, 4 runs (156 atoms): 455 to 1,571 s each on 16 vCPUs (AMD EPYC, Intel Xeon)."]}